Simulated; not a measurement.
{"material": "amorphous SiO₂/largely crystalline HfO₂ with an oxide layer of 50% Be and 50% Mg, at 10.9×10¹⁴ cations/cm²", "family": "thinner and thicker dipole layers between amorphous silica and largely crystalline hafnia", "design": {"dopant": "Be", "codopant": "Mg", "share": 50, "cations": 12}, "added_cations_1e14_per_cm2": {"Be": 5.44, "Mg": 5.44}, "method": "Learned potentials made this structure. NEP89 quenched the two films, and PET-MAD relaxed them, and then, with every mass set to 25 u, melted the middle of the stack at 5000 K, held it at 3200 K for 4.5 ps, cooled it to 1400 K in 9 ps and then to 100 K, and relaxed it. r²SCAN at 500 eV (PAW, Γ point, dipole correction) then relaxed it for up to 12 steps, towards 0.12 eV/Å. Atoms tagged 0 stayed where the potentials put them, and those tagged 2 moved as one body. The undoped stacks' and crystalline oxides' values were calculated beforehand in the DFT code, with the same PAW files. A threshold shift is the vacuum step of a blank, which is the same stack with a layer of HfO₂, less this stack's. The blank's layer has as many cations as this one. What HSE06 adds to the blank is taken from a blank with eight. No cell was tested for whether bonds still join the silica to the hafnia.", "check_against_measurements": "At this dose the method failed its check. With La, Al and Y, mean shifts from the blank were 0.37 V off, where predicting no shift gives 0.29, though the three came out in the measured order. From the stack with no layer, which wasn't the check's zero, they were 0.20 V off. The measured values were interpolated or scaled from other doses, and the other elements and quantities are unchecked at this one. No measured shift was compared for Be. Measured with Mg alone, in other stacks: −0.2 V (Ritzenthaler et al., ICICDT 2015) and −0.5 V (Sato et al., VLSI Symposium 2008), both at unknown doses.", "limits": "There is no silicon channel, gate metal or fixed charge, and the layer was put at the interface by hand. The potentials have no explicit long-range electrostatics. PET-MAD's energies favour large dipoles more than r²SCAN's do, so it probably exaggerates differences between layers. The slab's free faces can set its gap. The melt's height is fixed by an assumed volume for each oxide, which the added thickness mostly repeats.", "note": "This is one small glass. Its step scatters from glass to glass by 0.6 to 1.2 V, depending on the layer, so only the mean of many is a prediction. A state's shares are as the DFT code divides it among the atoms, and another division would give other shares.", "zero_of_the_shifts": "The blank only adds HfO₂ to HfO₂, which should shift nothing, yet its vacuum step lies 0.41 ± 0.05 V from that of the stack with no layer, for an unknown cause. So the zero of these shifts is unsure by about that much, and those from the blank were mostly more negative than the measured ones. This layer's mean shift is negative from the blank and positive from the stack with no layer, so the calculation doesn't show which way it moves a threshold.", "threshold_shift_of_all_cells_V": {"mean": -0.399, "standard_error": 0.084, "cells": 128, "mean_from_the_stack_with_no_layer": 0.011}, "r2SCAN": {"vacuum_step_hafnia_less_silica_eV": 0.791, "slab_gap_eV": 3.505, "highest_filled_state_shares": {"O": 0.94, "Si": 0.0, "Hf": 0.05, "Be": 0.0, "Mg": 0.0}, "lowest_empty_state_shares": {"O": 0.68, "Si": 0.26, "Hf": 0.02, "Be": 0.01, "Mg": 0.03}, "threshold_shift_V": -1.352, "largest_force_left_eV_per_angstrom": 0.119, "dopants": {"Be": {"effective_coordination_number": 3.2, "oxygen_bond_angstrom": 1.578, "share_of_its_oxygens_on_Si": 0.46, "share_of_its_oxygens_on_Hf": 0.46}, "Mg": {"effective_coordination_number": 4.6, "oxygen_bond_angstrom": 2.093, "share_of_its_oxygens_on_Si": 0.5, "share_of_its_oxygens_on_Hf": 0.54}}, "Si_O_Si_bridges": 40, "oxygens_on_one_Si": 16, "O_O_bonds": 0}, "structure_from_the_learned_potentials": {"cell_angstrom": [10.5, 10.5, 29.0], "elements": "O O Si Si Si O O O Si O O Si O O Si O Si O Si Si O O O O O Si O Si O O O O Si O Si Si O O Si O O O O Si O O O O O O Si O O Si O O O O O O Si O Si O Si Si O O O Si Si O O O O O O O Hf O O Hf O Hf O Hf Hf O Hf O Hf Hf O O Hf O O O Hf O O O O O O Hf O O Hf O O Hf O O Hf O Hf O Hf O Hf Hf Hf O Hf O Hf O O O Hf O O O O O O O O O Hf O O Hf O O O Be Be O O Be O Mg O Mg O O O O Mg Mg Be Mg O Be Be Mg", "tags": "111000111001100110111010000111100000001000100111101011110011111010111000221111211121221112211211222122211221112111112111122122111212121122111112111111111111111111111111", "positions_angstrom": [[4.622, 9.093, 10.428], [9.568, 0.885, 10.634], [1.982, 6.544, 11.425], [5.177, 0.056, 7.068], [10.236, 8.836, 7.454], [8.065, 0.122, 8.767], [7.079, 4.479, 12.826], [2.054, 9.851, 10.549], [6.015, 0.035, 12.937], [1.141, 4.42, 7.847], [4.697, 5.555, 5.887], [0.154, 1.369, 11.751], [5.698, 1.378, 17.432], [2.021, 5.082, 5.482], [1.091, 3.98, 6.281], [0.959, 7.78, 11.923], [2.305, 8.356, 14.675], [6.965, 6.523, 7.03], [9.055, 10.034, 9.885], [4.692, 4.969, 9.559], [1.468, 6.338, 9.874], [5.476, 10.496, 8.631], [8.004, 6.833, 9.396], [4.266, 1.364, 6.669], [8.49, 2.088, 7.038], [3.159, 6.142, 6.013], [2.283, 10.496, 5.697], [5.128, 0.09, 10.178], [9.321, 5.318, 14.007], [1.51, 1.875, 10.801], [4.716, 6.587, 9.543], [9.384, 10.019, 6.658], [2.674, 8.983, 6.211], [4.204, 9.258, 6.788], [2.622, 1.268, 6.681], [8.585, 3.684, 6.694], [8.774, 4.814, 7.875], [2.877, 6.382, 7.6], [2.363, 0.817, 9.863], [6.706, 0.15, 6.461], [2.934, 7.616, 5.329], [1.292, 8.655, 7.042], [0.428, 10.401, 12.46], [8.154, 0.487, 7.189], [1.854, 2.555, 6.102], [8.358, 8.941, 10.892], [3.131, 4.443, 9.425], [5.529, 8.984, 13.108], [5.007, 4.279, 10.976], [9.471, 7.399, 7.261], [4.358, 2.272, 14.474], [7.084, 4.106, 6.103], [6.302, 7.194, 11.406], [0.042, 0.461, 16.496], [6.2, 0.415, 11.329], [3.46, 7.213, 11.628], [10.009, 3.853, 5.848], [5.543, 4.683, 8.251], [2.531, 9.282, 13.318], [8.763, 6.47, 11.889], [7.881, 7.37, 10.901], [0.876, 7.619, 14.755], [1.557, 9.341, 12.033], [2.164, 1.002, 8.241], [4.807, 7.577, 10.805], [2.068, 5.464, 8.663], [9.45, 1.57, 16.828], [3.896, 1.176, 10.285], [3.764, 5.021, 16.281], [8.352, 6.4, 7.893], [6.032, 5.204, 6.777], [10.206, 9.215, 9.034], [9.364, 3.381, 22.026], [1.858, 10.242, 21.408], [7.616, 1.037, 19.668], [1.103, 1.054, 15.389], [8.304, 7.71, 14.443], [10.498, 4.378, 17.921], [3.301, 8.642, 21.856], [9.511, 7.107, 18.581], [7.656, 4.43, 20.088], [5.557, 9.77, 17.384], [9.942, 8.726, 23.671], [5.868, 3.691, 20.704], [1.889, 1.647, 23.332], [3.07, 1.605, 21.67], [7.952, 9.516, 15.201], [4.926, 5.72, 20.796], [5.477, 7.342, 14.293], [4.118, 3.424, 21.822], [8.675, 1.463, 21.822], [0.648, 0.215, 19.821], [9.22, 5.95, 16.298], [6.799, 4.798, 22.567], [5.983, 0.171, 20.811], [5.028, 3.714, 18.738], [9.755, 7.076, 21.785], [7.201, 7.788, 23.598], [5.926, 6.662, 22.646], [6.648, 6.221, 18.273], [9.869, 10.217, 21.531], [1.493, 3.598, 21.533], [1.97, 8.693, 23.486], [6.745, 2.164, 21.72], [1.544, 6.999, 17.58], [0.615, 6.968, 23.246], [1.712, 6.857, 21.548], [3.119, 3.053, 13.63], [5.507, 7.324, 19.521], [2.125, 5.196, 19.505], [1.881, 5.073, 23.556], [3.955, 2.072, 18.288], [2.224, 3.09, 17.856], [4.907, 1.09, 13.481], [7.679, 1.746, 17.821], [6.64, 5.804, 15.199], [8.708, 5.285, 21.787], [4.499, 7.949, 17.708], [0.838, 3.454, 19.504], [3.503, 7.25, 14.656], [0.667, 6.73, 19.643], [3.012, 5.218, 21.847], [0.501, 3.43, 23.227], [6.078, 8.714, 15.675], [8.371, 8.585, 22.192], [9.884, 1.465, 23.514], [2.664, 8.727, 18.111], [10.047, 5.083, 20.204], [7.512, 10.304, 16.977], [7.368, 10.378, 22.19], [2.042, 4.962, 17.159], [9.905, 5.256, 23.567], [3.701, 10.459, 18.122], [5.385, 8.433, 21.409], [7.398, 7.054, 21.093], [3.412, 8.054, 19.912], [3.93, 6.809, 22.908], [4.296, 0.066, 22.094], [10.04, 1.889, 20.022], [3.639, 1.523, 15.74], [8.55, 5.266, 18.389], [2.145, 1.66, 19.832], [4.719, 1.63, 20.133], [0.676, 10.315, 23.12], [9.878, 9.539, 15.978], [1.005, 8.738, 19.478], [0.933, 0.066, 17.805], [10.113, 5.101, 15.31], [8.19, 6.211, 15.126], [7.421, 0.203, 13.723], [2.013, 5.202, 12.285], [5.757, 4.862, 12.196], [2.592, 9.39, 15.917], [10.264, 7.602, 16.714], [7.571, 3.712, 17.416], [3.15, 5.14, 14.277], [5.503, 3.316, 14.891], [1.106, 4.572, 15.33], [0.006, 2.502, 12.812], [6.18, 9.306, 19.214], [2.951, 3.526, 11.624], [9.975, 7.158, 13.393], [2.518, 0.478, 15.693], [5.738, 4.749, 17.065], [4.939, 5.499, 13.361], [6.177, 4.581, 14.226], [8.406, 5.182, 12.793], [1.136, 2.781, 14.372]]}, "structure_after_r2SCAN": {"cell_angstrom": [10.5, 10.5, 29.0], "elements": "O O Si Si Si O O O Si O O Si O O Si O Si O Si Si O O O O O Si O Si O O O O Si O Si Si O O Si O O O O Si O O O O O O Si O O Si O O O O O O Si O Si O Si Si O O O Si Si O O O O O O O Hf O O Hf O Hf O Hf Hf O Hf O Hf Hf O O Hf O O O Hf O O O O O O Hf O O Hf O O Hf O O Hf O Hf O Hf O Hf Hf Hf O Hf O Hf O O O Hf O O O O O O O O O Hf O O Hf O O O Be Be O O Be O Mg O Mg O O O O Mg Mg Be Mg O Be Be Mg", "tags": "111000111001100110111010000111100000001000100111101011110011111010111000221111211121221112211211222122211221112111112111122122111212121122111112111111111111111111111111", "positions_angstrom": [[4.653, 9.165, 10.463], [9.615, 0.945, 10.591], [1.991, 6.619, 11.39], [5.177, 0.056, 7.068], [10.236, 8.836, 7.454], [8.065, 0.122, 8.767], [7.17, 4.632, 12.812], [2.071, 9.904, 10.497], [6.105, 0.207, 12.89], [1.141, 4.42, 7.847], [4.697, 5.555, 5.887], [0.188, 1.444, 11.732], [5.84, 1.69, 17.384], [2.021, 5.082, 5.482], [1.091, 3.98, 6.281], [0.997, 7.872, 11.877], [2.421, 8.574, 14.616], [6.965, 6.523, 7.03], [9.086, 10.08, 9.886], [4.723, 5.043, 9.568], [1.458, 6.366, 9.844], [5.476, 10.496, 8.631], [8.018, 6.858, 9.387], [4.266, 1.364, 6.669], [8.49, 2.088, 7.038], [3.159, 6.142, 6.013], [2.283, 10.496, 5.697], [5.155, 0.154, 10.179], [9.423, 5.49, 14.01], [1.542, 1.934, 10.777], [4.775, 6.66, 9.501], [9.384, 10.019, 6.658], [2.674, 8.983, 6.211], [4.204, 9.258, 6.788], [2.622, 1.268, 6.681], [8.585, 3.684, 6.694], [8.774, 4.814, 7.875], [2.877, 6.382, 7.6], [2.391, 0.87, 9.859], [6.706, 0.15, 6.461], [2.934, 7.616, 5.329], [1.292, 8.655, 7.042], [0.448, 10.467, 12.422], [8.154, 0.487, 7.189], [1.854, 2.555, 6.102], [8.383, 9.004, 10.887], [3.162, 4.497, 9.437], [5.639, 9.153, 13.075], [5.056, 4.392, 10.994], [9.471, 7.399, 7.261], [4.476, 2.456, 14.421], [7.084, 4.106, 6.103], [6.346, 7.278, 11.379], [0.167, 0.729, 16.428], [6.261, 0.54, 11.266], [3.475, 7.266, 11.556], [10.009, 3.853, 5.848], [5.543, 4.683, 8.251], [2.636, 9.436, 13.21], [8.849, 6.567, 11.862], [7.925, 7.432, 10.892], [0.981, 7.857, 14.678], [1.596, 9.427, 11.992], [2.164, 1.002, 8.241], [4.847, 7.638, 10.786], [2.068, 5.464, 8.663], [9.592, 1.859, 16.747], [3.925, 1.239, 10.248], [3.917, 5.283, 16.237], [8.352, 6.4, 7.893], [6.032, 5.204, 6.777], [10.206, 9.215, 9.034], [9.523, 3.715, 21.972], [2.017, 10.576, 21.353], [7.766, 1.36, 19.584], [1.241, 1.292, 15.321], [8.371, 7.918, 14.376], [10.656, 4.697, 17.866], [3.46, 8.976, 21.802], [9.669, 7.434, 18.53], [7.815, 4.765, 20.037], [5.693, 10.086, 17.323], [10.102, 9.059, 23.617], [6.026, 4.025, 20.662], [2.048, 1.981, 23.278], [3.229, 1.939, 21.615], [8.065, 9.752, 15.134], [5.093, 6.06, 20.741], [5.604, 7.548, 14.309], [4.277, 3.758, 21.768], [8.834, 1.796, 21.768], [0.799, 0.531, 19.766], [9.366, 6.262, 16.25], [6.958, 5.132, 22.513], [6.139, 0.504, 20.765], [5.187, 4.026, 18.697], [9.914, 7.409, 21.731], [7.36, 8.122, 23.543], [6.085, 6.996, 22.592], [6.812, 6.559, 18.209], [10.028, 10.55, 21.477], [1.653, 3.931, 21.479], [2.129, 9.027, 23.432], [6.899, 2.48, 21.649], [1.696, 7.312, 17.513], [0.774, 7.302, 23.192], [1.871, 7.191, 21.493], [3.217, 3.237, 13.607], [5.676, 7.663, 19.481], [2.281, 5.524, 19.425], [2.04, 5.406, 23.501], [4.104, 2.376, 18.248], [2.38, 3.4, 17.812], [4.989, 1.266, 13.405], [7.82, 2.057, 17.746], [6.77, 6.001, 15.176], [8.868, 5.619, 21.733], [4.652, 8.257, 17.654], [0.985, 3.765, 19.466], [3.616, 7.47, 14.6], [0.83, 7.056, 19.602], [3.171, 5.552, 21.793], [0.66, 3.764, 23.173], [6.205, 8.958, 15.634], [8.53, 8.919, 22.138], [10.044, 1.799, 23.46], [2.822, 9.016, 18.063], [10.213, 5.41, 20.155], [7.626, 10.627, 16.851], [7.527, 10.712, 22.136], [2.197, 5.262, 17.136], [10.064, 5.59, 23.513], [3.818, 10.765, 18.036], [5.544, 8.767, 21.355], [7.553, 7.397, 21.029], [3.578, 8.368, 19.863], [4.09, 7.142, 22.853], [4.456, 0.4, 22.04], [10.189, 2.21, 19.954], [3.791, 1.713, 15.695], [8.706, 5.59, 18.349], [2.286, 1.981, 19.776], [4.857, 1.939, 20.081], [0.836, 10.649, 23.066], [9.987, 9.814, 15.903], [1.175, 9.055, 19.449], [1.056, 0.34, 17.736], [10.252, 5.349, 15.312], [8.309, 6.434, 15.094], [7.524, 0.412, 13.639], [2.025, 5.29, 12.26], [5.833, 4.988, 12.207], [2.714, 9.625, 15.833], [10.412, 7.903, 16.68], [7.732, 4.029, 17.366], [3.262, 5.34, 14.274], [5.626, 3.489, 14.811], [1.25, 4.834, 15.285], [0.065, 2.599, 12.776], [6.322, 9.65, 19.145], [3.003, 3.643, 11.648], [10.042, 7.336, 13.374], [2.642, 0.709, 15.671], [5.898, 5.066, 17.066], [5.038, 5.684, 13.345], [6.289, 4.774, 14.216], [8.515, 5.3, 12.798], [1.2, 3.023, 14.33]]}, "run_times": ["melt and quench of 2 cells with the learned potential PET-MAD, 64 runs (168 atoms): 2,767 to 6,503 s each on 4 vCPUs (AMD EPYC, Intel Xeon).", "r²SCAN relaxation, 128 runs (168 atoms): 121 to 727 s each on 16 vCPUs (AMD EPYC, Intel Xeon).", "HSE06 single point, 4 runs (168 atoms): 395 to 955 s each on 16 vCPUs (AMD EPYC, Intel Xeon)."]}